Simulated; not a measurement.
{"subject": "Diffusion of one Ru adatom on Au(111)", "series": ["Adatoms on Au(111), in which the adatom changes", "Ru adatoms on metals' close-packed faces, in which the substrate's metal changes"], "substrate": "The cell has Au₆₄ and one adatom, in 11.60 × 11.60 Å at 60°, and is 22.6 Å high. It was cut from the fcc crystal (a = 4.101 Å in r²SCAN+rVV10), with close-packed rows along x, and its lowest 32 atoms are held. The clean slab was relaxed in each semilocal method, also from one random shake, which found nothing lower by over 0.02 eV. No other reconstruction was tried, whatever the real face does.", "method": {"r²SCAN+rVV10": "Plane-wave PAW in the DFT code, with a cutoff of 450 eV (the middle of a smooth one), 3 × 3 k-points centred on Γ, Gaussian smearing of 0.15 eV extrapolated to zero, and a dipole correction. Spin is collinear, with a free moment. Each site and saddle is converged to 0.03 eV/Å on DFT's own forces, and each saddle's DFT curvature along its path is negative or nearly zero, unless a doubt says otherwise. Forces had an SCF tolerance of 1e-6 eV an atom, which is looser than the default. Each energy had the default, and the program's search for lower electronic states.", "PBEsol": "Converged in the same way at its own lattice constant (-0.4%), with a cutoff of 420 eV. Its points began at r²SCAN+rVV10's, and it had no search of its own for other sites or paths.", "RPBE": "Converged in the same way at its own lattice constant (+2.4%), with a cutoff of 420 eV. Its points began at r²SCAN+rVV10's, and it had no search of its own for other sites or paths.", "search": "The learned potential PET-MAD-S v1.6.0 and then PET-OMat-S v1.0.0, corrected to this case's 17 r²SCAN+rVV10 points, proposed the structures. From 6 unlike places it found 2 sites and traced 2 paths between sites, and 4 exchanges with one surface atom, of which DFT followed the lowest if it came within about 0.6 eV of the hops. Every energy here is DFT's, but which sites a saddle joins, and the stability of each point in other directions, rest on that corrected potential. An exchange that DFT didn't follow can still end far below the adatom's lowest site.", "left_out": "The energies have no zero-point or thermal part, and no spin–orbit coupling. The cell is neutral, and the surface has no defects but those named."}, "known_errors": ["Against 87 measured barriers on flat faces, mostly of metals, r²SCAN+rVV10's median error is 26% (0.08 eV), more often too high than too low, which misses our mark of 20%. Between cases that share an adatom or a substrate and differ by over 0.1 eV, it has the right order in 169 of 186 pairs, with a mean error of 47% of the mean difference. The measurements have errors too, and those of different laboratories sometimes differ severalfold. On the 67 that all three have, the median errors are 25% in r²SCAN+rVV10, 26% in PBEsol and 19% in RPBE.", "Against 26 measured adsorption energies of metal atoms, nearly all on metals, r²SCAN+rVV10's median error is 26% (0.53 eV; always guessing the measured median gives 15%), and it binds too strongly in 21. That misses our mark of 10%.", "A harder search from other starts, begun on another potential, was made for 24 random cases of this sort. It changed none of 31 barriers by over 0.03 eV, and 2 more had a value in only one of the searches. Rearranged structures are only met by chance, and it met one over 0.1 eV below the usual search's lowest in 1 of those cases. In one its lowest site was 1.6 eV (20%) higher.", "In 15 random cases on flat metals, two more layers with a finer k-mesh and more vacuum changed barriers by a mean of 0.01 eV (2% of their mean size) and at most 0.03 eV, and adsorption energies by a mean of 0.04 eV (1% or less of their mean size) and at most 0.14 eV. In 1 case the larger cell gave no barrier. In one more the two cells' lowest sites were unlike structures, 2.8 eV apart.", "In 11 random cases on flat metals, a wider cell changed barriers by a mean of 0.01 eV (3% of their mean size) and at most 0.07 eV, and adsorption energies by a mean of 0.04 eV (1% of their mean size) and at most 0.11 eV. In one more the two cells' lowest sites were unlike structures, 1.1 eV apart."], "meanings": "An adsorption energy is from the clean slab and the free atom, and is negative where the atom binds. A barrier for hopping is the highest saddle on the lowest route that was found from the adatom's lowest site to a copy of it, less that site's energy. A structure counts as rearranged, and not as a site, if an atom of the slab has left its place, or if the adatom lies over 2 Å below where it would touch the slab from above (by covalent radii).", "energies_eV": {"barrier for hopping, in the easiest direction": {"r²SCAN+rVV10": 0.086, "PBEsol": 0.099, "RPBE": 0.073}, "adsorption energy": {"r²SCAN+rVV10": -3.263, "PBEsol": -3.746, "RPBE": -2.561}}, "agreement_between_methods": ["The barrier for hopping spans 0.026 eV among these 3 methods, or 30% of their mean size.", "The adsorption energy spans 1.185 eV among these 3 methods, or 37% of their mean size.", "They agree on the sign of each energy that more than one of them gives."], "rates_per_second": {"about": "At 25, 100, 250 and 400 °C, for crossing one copy of that saddle from the site that its barrier counts from, by transition-state theory with no tunnelling or recrossing. Every method takes r²SCAN+rVV10's prefactors, which treat the adatom alone, on a held slab, as a quantum harmonic oscillator. The prefactors haven't been checked against measurements, and an error of 0.1 eV in a barrier changes a rate 49-fold at 25 °C and 5.6-fold at 400 °C.", "hopping, in the easiest direction": {"prefactor": "2.4e12, 2.4e12, 2.4e12, 2.4e12 (from vibrations of 3.0, 3.0 and 4.6 THz at the site, and 3.7 and 4.6 THz across the saddle)", "note": "The barrier is under 3 kT from 25 °C in RPBE, and from 100 °C in r²SCAN+rVV10, and from 250 °C in PBEsol. The motion is then no longer by separate hops, and the rate is only a scale.", "r²SCAN+rVV10": "8.6e10, 1.7e11, 3.6e11, 5.5e11", "PBEsol": "5.2e10, 1.1e11, 2.7e11, 4.4e11", "RPBE": "1.4e11, 2.5e11, 4.8e11, 6.9e11", "fastest_over_slowest": "2.8, 2.2, 1.8, 1.6"}}, "routes_in_r²SCAN+rVV10": {"barrier for hopping, in the easiest direction": "Routes of this height span the whole plane. On the corrected potential one of them has 2 moves, of 1.7 and 1.7 Å, and advances by (-1.4, 2.5) Å."}, "sites_and_saddles_in_r²SCAN+rVV10": {"lowest site": {"place": "an fcc hollow (above no atom of the second layer)", "nearest_neighbours_A": "3 Au at 2.60", "height_over_the_clean_slab's_outermost_atom_A": 1.83, "most_displaced_atom_of_the_slab": "Au, by 0.16 Å", "adatom's_Bader_charge_e": 0.45, "adatom's_Hirshfeld_moment_muB": 2.82, "cell's_moment_muB": 2.69, "change_in_the_work_function_eV": -0.57, "atoms_around_the_adatom_A": "Ru 0.00 0.00 0.00; Au -1.59 -0.91 -1.85; Au 1.59 -0.91 -1.85; Au 0.00 1.84 -1.85; Au 0.00 -3.35 -1.82; Au -2.91 1.68 -1.82; Au 2.91 1.68 -1.82"}, "saddle of the hop": {"energy_over_the_lowest_site_eV": 0.086, "place": "0.4 Å from a bridge", "nearest_neighbours_A": "1 Au at 2.57, 1 Au at 2.58, 1 Au at 2.74", "height_over_the_clean_slab's_outermost_atom_A": 1.84, "most_displaced_atom_of_the_slab": "Au, by 0.24 Å", "adatom's_Bader_charge_e": 0.45, "adatom's_Hirshfeld_moment_muB": 2.81, "cell's_moment_muB": 2.62, "change_in_the_work_function_eV": -0.56, "adatom's_rough_share_of_the_motion_along_the_path": 0.69, "atoms_around_the_adatom_A": "Ru 0.00 0.00 0.00; Au 1.67 0.39 -1.92; Au -1.67 0.39 -1.92; Au 0.00 -2.14 -1.72; Au 0.00 2.77 -1.73; Au 2.94 -2.18 -1.84; Au -2.94 -2.18 -1.84"}, "other site 1": {"energy_over_the_lowest_site_eV": 0.063, "place": "an hcp hollow (above an atom of the second layer)", "nearest_neighbours_A": "3 Au at 2.61", "height_over_the_clean_slab's_outermost_atom_A": 1.87, "most_displaced_atom_of_the_slab": "Au, by 0.14 Å", "adatom's_Bader_charge_e": 0.45, "adatom's_Hirshfeld_moment_muB": 2.84, "cell's_moment_muB": 2.7, "change_in_the_work_function_eV": -0.58, "atoms_around_the_adatom_A": "Ru 0.00 0.00 0.00; Au 1.57 0.91 -1.88; Au 0.00 -1.82 -1.88; Au -1.58 0.91 -1.88; Au 2.91 -1.68 -1.85; Au 0.00 3.36 -1.85; Au -2.91 -1.68 -1.85"}}, "clean_surface": {"work_function_eV": {"r²SCAN+rVV10": 5.18, "PBEsol": 5.23, "RPBE": 4.95}, "top_layer's_d_band_centre_from_the_Fermi_level_eV": {"r²SCAN+rVV10": {"Au": -3.71}}}, "free_atom": {"moment_muB": {"r²SCAN+rVV10": 4.0, "PBEsol": 4.0, "RPBE": 4.0}}, "run_times": ["r²SCAN+rVV10 relaxation of a bulk metal in the DFT code (1 atoms): 8 s on 8 vCPUs (AMD EPYC).", "r²SCAN+rVV10 relaxation of a clean slab (64 atoms): 400 s on 16 vCPUs (AMD EPYC).", "search for sites and paths on the learned potential PET-MAD-S v1.6.0 (65 atoms): 312 s on 8 vCPUs (AMD EPYC).", "r²SCAN+rVV10 single points that steer the search in the DFT code, 6 runs (65 atoms): 119 to 547 s each on 16 vCPUs (AMD EPYC).", "search for sites and paths on the learned potential PET-OMat-S v1.0.0, corrected to the DFT points so far, 2 runs (65 atoms): 131 to 145 s each on 8 vCPUs (AMD EPYC).", "r²SCAN+rVV10 points that settle a minimum, and its search for lower states, in the DFT code, 2 runs (65 atoms): 307 to 429 s each on 16 vCPUs (AMD EPYC).", "r²SCAN+rVV10 points that settle a saddle, and its search for lower states, in the DFT code (65 atoms): 496 s on 16 vCPUs (AMD EPYC).", "r²SCAN+rVV10 single point of a clean slab, with the search for lower states, in the DFT code (64 atoms): 299 s on 16 vCPUs (AMD EPYC).", "r²SCAN+rVV10 states of a free atom in the DFT code (1 atoms): 40 s on 8 vCPUs (AMD EPYC).", "r²SCAN+rVV10 single points for the adatom's vibrations in the DFT code, 2 runs (65 atoms): 603 to 793 s each on 16 vCPUs (AMD EPYC).", "PBEsol relaxation of a bulk metal in the DFT code (1 atoms): 7 s on 8 vCPUs (AMD EPYC).", "PBEsol relaxation of a clean slab, 2 runs (64 atoms): 18 to 185 s each on 16 vCPUs (AMD EPYC).", "PBEsol single point of a clean slab, with the search for lower states, in the DFT code (64 atoms): 193 s on 16 vCPUs (AMD EPYC).", "PBEsol states of a free atom in the DFT code (1 atoms): 14 s on 8 vCPUs (AMD EPYC).", "PBEsol points that settle a minimum, and its search for lower states, in the DFT code, 2 runs (65 atoms): 256 to 289 s each on 16 vCPUs (AMD EPYC).", "PBEsol points that settle a saddle, and its search for lower states, in the DFT code (65 atoms): 458 s on 16 vCPUs (AMD EPYC).", "RPBE relaxation of a bulk metal in the DFT code (1 atoms): 7 s on 8 vCPUs (AMD EPYC).", "RPBE relaxation of a clean slab, 2 runs (64 atoms): 19 to 195 s each on 16 vCPUs (AMD EPYC).", "RPBE single point of a clean slab, with the search for lower states, in the DFT code (64 atoms): 187 s on 16 vCPUs (AMD EPYC).", "RPBE states of a free atom in the DFT code (1 atoms): 16 s on 8 vCPUs (AMD EPYC).", "RPBE points that settle a minimum, and its search for lower states, in the DFT code, 2 runs (65 atoms): 322 to 420 s each on 16 vCPUs (AMD EPYC).", "RPBE points that settle a saddle, and its search for lower states, in the DFT code (65 atoms): 502 s on 16 vCPUs (AMD EPYC)."]}